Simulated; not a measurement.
{"formula": "AgGaS2", "space_group": "I-42d", "property": "core-level binding energy in X-ray photoemission", "of": {"line": "Ga 2p3/2"}, "method": {"name": "HSE06 without the valence electrons' spin–orbit coupling, with a core electron taken out of one atom in a supercell of 64 atoms, and the valence electrons relaxed (ΔSCF)", "program": "dft", "known_error": "In our tests without moments, this calculation in HSE06 put 15 measured lines of elements past Ti too low by 0.4 to 2.8 eV, so only differences between one element's crystals should be set against measurements."}, "notes": ["The hole leaves the supercell charged. The DFT code adds 0.30 eV for its periodic images, with the electrons' permittivity of 6.0 to 6.3 that it gives in r²SCAN.", "Counted from the valence band's top, an energy tells as much of that top as of the atom's charge, and a spectrum that is counted from the Fermi level would lie higher.", "The energies are the calculation's own, with no measured line to set their scale. In the supercell, the DFT code's search for a lower state of the electrons was off. Satellites, vibrations and surfaces are left out.", "The remaining notes are on the crystal's structure and ground state.", "r²SCAN puts Cu's and Ag's filled d levels too high, so such a compound's gap is typically 0.6 to 1.1 eV too narrow, and can close."], "values": {"binding_energy_from_the_valence_band_top_eV": 1113.78, "counted_from": "the valence band's top"}, "structure": {"cell": {"a": 5.756, "c": 10.392}, "sites": [["Ag", "4a", 0, 0, 0], ["Ga", "4b", 0, 0, 0.5], ["S", "8d", 0.2893, 0.25, 0.125]], "relaxed_in": "r²SCAN", "starting_structure": "a calculated one from the Materials Project"}, "ground_state": {"method": "r²SCAN", "program": "dft", "energy_above_hull_meV_per_atom": 0, "magnetic_order": "none"}, "notes_on_the_results": {"notes": ["The same calculation in plain r²SCAN gives 1119.62 eV. Part of that difference is the core's own, and alike in all of the element's crystals.", "The remaining notes are on the crystal's structure and ground state.", "The crystal's relaxation began in space group Cc with 8 atoms in the primitive cell, and ended within 0.03 Å of the higher symmetry of space group I-42d."]}, "run_times": {"this_property": ["HSE06 single point (8 atoms, 72 k-points): 44 s on 16 vCPUs (AMD EPYC).", "r²SCAN DFPT permittivity and Born charges with their ground state (8 atoms, 5×5×5 k-mesh, 6×6×6 k-mesh for the field's response in a reduced basis): 55 s on 16 vCPUs (AMD EPYC).", "pydefect, image-charge correction: 1 s on 4 vCPUs (Intel Xeon).", "HSE06 ΔSCF core-level binding energy from a ground state and a spin-polarised core-hole run (64 atoms, 9 k-points): 64 min on 32 vCPUs (Intel Xeon).", "r²SCAN single point (8 atoms, 72 k-points): 5 s on 4 vCPUs (AMD EPYC).", "r²SCAN ΔSCF core-level binding energy from a ground state and a spin-polarised core-hole run (64 atoms, 9 k-points): 4.3 min on 16 vCPUs (AMD EPYC).", "Together these used 36 vCPU-hours."]}}